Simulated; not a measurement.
{"formula": "Rb2Ce2MgSe6", "space_group": "C2/m", "property": "effective masses", "method": {"name": "r²SCAN+rVV10 without spin–orbit coupling or phonons, as the bare bands' conductivity masses, averaged over each edge's carriers at 300 K", "program": "The DFT code and BoltzTraP2 26.3.1"}, "notes": ["A carrier's mass is the harmonic mean over directions.", "The distance to the next band is the least at one k-point, among the states within 0.1 eV of the edge.", "A density-of-states mass gives the effective density of states at 300 K, and can lie under the conductivity mass where a band isn't parabolic.", "Values are capped at 50 mₑ. A heavier mass is only rough, and the interpolation's noise can make it far too light.", "Coordinates of k are in the reciprocal axes of the conventional cell.", "The remaining notes are on the crystal's structure and ground state.", "r²SCAN leaves the 4f electron of trivalent Ce at the Fermi level, which can make an insulator a metal. A partly filled 4f shell has several states in r²SCAN, and a calculation can end in one that is up to 0.1 eV per atom above the lowest.", "The gap in r²SCAN+rVV10 is typically 20 to 30% too narrow, by our tests."], "caution": "Some of these results are doubtful; see the notes after them.", "structure": {"cell": {"a": 7.175, "b": 12.385, "c": 8.367, "beta": 106.47}, "sites": [["Rb", "4g", 0, 0.1661, 0], ["Ce", "4h", 0, 0.3335, 0.5], ["Mg", "2c", 0, 0, 0.5], ["Se", "4i", 0.2636, 0, 0.3103], ["Se", "8j", 0.2286, 0.1647, 0.6915]], "relaxed_in": "r²SCAN+rVV10", "starting_structure": "a calculated one from the Alexandria database"}, "values": {"electron_mass_mₑ": "over 50", "electron_masses_by_direction_mₑ": {"along b": "over 50", "along a": "over 50", "normal to the ab plane": "over 50"}, "electron_density_of_states_mass_mₑ": 28, "effective_density_of_conduction_states_at_300_K_per_cm3": 3.7e+21, "conduction_bottom_at": "zone-boundary point k = (0, 0, 0.5)", "distance_to_the_next_conduction_band_eV": 0.0, "hole_mass_mₑ": 2.8, "hole_masses_by_direction_mₑ": {"along b": 1.8, "along a": 2.2, "normal to the ab plane": 15}, "hole_density_of_states_mass_mₑ": 6.9, "effective_density_of_valence_states_at_300_K_per_cm3": 4.5e+20, "valence_top_at": "Γ", "distance_to_the_next_valence_band_eV": 0.0}, "ground_state": {"method": "r²SCAN+rVV10", "program": "dft", "energy_above_hull_meV_per_atom": 68, "magnetic_order": "none"}, "notes_on_the_results": {"notes": ["The conduction band comes within 0.02 eV of its bottom at Γ too.", "Electrons, whose edge lies at the zone-boundary point k = (0, 0, 0.5): 81 mₑ along b, 87 along a and 4100 normal to the ab plane, with a harmonic mean of 120. Their band comes within 0.02 eV of that edge at Γ, where the gap counts as direct. Their density-of-states mass, with all bands and valleys, is 27.7 mₑ. At the edge's own wavevector, the next band lies 0.07 eV higher. Among the states within 0.1 eV of the edge, that vertical distance falls to zero.", "HSE06 puts a band edge in another valley, so the masses may differ from these.", "The conduction band may be cerium's 4f, which r²SCAN misplaces.", "The remaining notes are on the crystal's structure and ground state.", "Its Ce comes out tetravalent, with no moment, which is doubtful in a compound without N, O, F or Cl: in our tests Ce was trivalent in all 30 such compounds that had a gap and a measured structure, though most of their formulas ask for that. So the real crystal, if it exists, may have moments on Ce, and then a narrower gap or none, whatever the method's usual error."], "on_the_method": {"known_error": "We have no test on bands as narrow as its electrons', whose masses depend strongly on the functional, and whose real carriers often hop as small polarons."}}, "run_times": {"this_property": ["r²SCAN+rVV10 single point with band energies, 6 runs (11 atoms, 24 k-points): from 13 s (bands at 55 k-points) to 38 s (bands at 258 k-points) on 16 vCPUs, summing to 2.5 min.", "r²SCAN+rVV10 single point with band energies (11 atoms, 24 k-points, bands at 2 k-points): 42 s on 4 vCPUs (Intel Xeon).", "BoltzTraP2, band interpolation and Boltzmann transport (11 atoms, 19 bands, 642 irreducible k-points): 38 s on 4 vCPUs (Intel Xeon).", "Together these used 45 vCPU-minutes."]}}